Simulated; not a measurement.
{"formula": "Cu2MgSiSe2S2", "space_group": "C2", "property": "Raman spectrum", "method": {"name": "harmonic modes at Γ, from force constants, Born charges and Raman tensors by perturbation theory in r²SCAN, with Placzek's formula for a powder's areas at 532 nm and 300 K, off resonance", "program": "The DFT code, with our own scripts for the modes, their symmetries and their areas", "known_error": "In our tests on 40 insulators, half of 110 measured Raman lines were met within 1.4%, and nine in ten within 7%; the line of largest area was the one that is measured strongest in 8 of 10 crystals (whose spectra we took from memory), and no efficiency was set against a measured one."}, "notes": ["Strongest means of largest area. Widths aren't calculated, and a narrow line may stand taller.", "Only a few kinds of bond are examined in naming a mode's motion, so it may also stretch others.", "The remaining notes are on the crystal's structure and ground state.", "r²SCAN puts Cu's and Ag's filled d levels too high, so such a compound's gap is typically 0.6 to 1.1 eV too narrow, and can close."], "caution": "Some of these results are doubtful; see the notes after them.", "structure": {"cell": {"a": 11.84, "b": 5.529, "c": 5.541, "beta": 117.09}, "sites": [["Cu", "4c", 0.2504, 0, 0.2787], ["Mg", "2a", 0, 0.5118, 0], ["Si", "2b", 0, 0.9853, 0.5], ["Se", "4c", 0.1303, 0.2221, 0.8578], ["S", "4c", 0.1239, 0.7693, 0.3985]], "relaxed_in": "r²SCAN", "starting_structure": "a calculated one from the Open Quantum Materials Database"}, "values": {"lines_allowed_by_symmetry": 21, "strongest_line_cm-1": 305, "strongest_line_percent_of_area": 28, "strongest_line_efficiency_1e-9_per_cm_per_sr": 1600, "total_efficiency_1e-9_per_cm_per_sr": 5500, "lines": [{"frequency_cm-1": 73, "symmetry": "A", "area_percent_of_strongest": 2, "kinetic_energy_and_motion": "Cu 43%, Se 36%"}, {"frequency_cm-1": 75, "symmetry": "B", "area_percent_of_strongest": 1, "kinetic_energy_and_motion": "Se 35%, Cu 35%"}, {"frequency_cm-1": 79, "symmetry": "A", "area_percent_of_strongest": 3, "kinetic_energy_and_motion": "Cu 77%"}, {"frequency_cm-1": 108, "symmetry": "A", "area_percent_of_strongest": 3, "kinetic_energy_and_motion": "Cu 75%"}, {"frequency_cm-1": 108, "symmetry": "B", "area_percent_of_strongest": 4, "kinetic_energy_and_motion": "Cu 76%"}, {"frequency_cm-1": 136, "symmetry": "B", "area_percent_of_strongest": 3, "kinetic_energy_and_motion": "Cu 40%, Mg 26%, Se 19%"}, {"frequency_cm-1": 151, "symmetry": "B", "area_percent_of_strongest": 2, "kinetic_energy_and_motion": "Se 31%, Cu 26%, Mg 20%"}, {"frequency_cm-1": 177, "symmetry": "A", "area_percent_of_strongest": 16, "kinetic_energy_and_motion": "Se 60%, Cu 35%"}, {"frequency_cm-1": 181, "symmetry": "B", "area_percent_of_strongest": 18, "kinetic_energy_and_motion": "Se 66%, Cu 29%"}, {"frequency_cm-1": 193, "symmetry": "A", "area_percent_of_strongest": 51, "kinetic_energy_and_motion": "Se 75%, Cu 21%"}, {"frequency_cm-1": 220, "symmetry": "B", "area_percent_of_strongest": 20, "kinetic_energy_and_motion": "S 44%, Cu 22%; stretches Cu–S"}, {"frequency_cm-1": 235, "symmetry": "A", "area_percent_of_strongest": 5, "kinetic_energy_and_motion": "Se 36%, S 32%, Mg 30%"}, {"frequency_cm-1": 271, "symmetry": "B", "area_percent_of_strongest": 10, "kinetic_energy_and_motion": "Mg 43%, S 36%, Se 16%"}, {"frequency_cm-1": 275, "symmetry": "B", "area_percent_of_strongest": 29, "kinetic_energy_and_motion": "S 52%, Mg 29%; stretches Cu–S"}, {"frequency_cm-1": 287, "symmetry": "A", "area_percent_of_strongest": 65, "kinetic_energy_and_motion": "S 67%, Se 17%; stretches Cu–S"}, {"frequency_cm-1": 305, "symmetry": "A", "area_percent_of_strongest": 100, "kinetic_energy_and_motion": "S 71%; stretches Cu–S"}, {"frequency_cm-1": 314, "symmetry": "A", "area_percent_of_strongest": 12, "kinetic_energy_and_motion": "S 49%, Mg 44%"}, {"frequency_cm-1": 340, "symmetry": "B", "area_percent_of_strongest": "<1", "kinetic_energy_and_motion": "S 47%, Mg 45%"}, {"frequency_cm-1": 410, "symmetry": "B", "area_percent_of_strongest": "<1", "kinetic_energy_and_motion": "Si 80%"}, {"frequency_cm-1": 449, "symmetry": "A", "area_percent_of_strongest": 6, "kinetic_energy_and_motion": "Si 58%, S 39%; stretches Si–S"}, {"frequency_cm-1": 484, "symmetry": "B", "area_percent_of_strongest": "<1", "kinetic_energy_and_motion": "Si 62%, S 38%; stretches Si–S"}], "optical_modes_by_where_symmetry_allows_them": {"Raman and infrared": "10A + 11B"}, "mean_electronic_permittivity": 6.59}, "ground_state": {"method": "r²SCAN", "program": "dft", "energy_above_hull_meV_per_atom": 22, "magnetic_order": "none"}, "notes_on_the_results": {"notes": ["In the vibration at 305 cm⁻¹, with the largest move of an atom taken as 0.1 Å, the first-order changes of length include +0.03 Å for Si–S (2.16 Å long), −0.11 to +0.01 Å for Cu–S (2.28 Å long), +0.06 Å for Si–Se (2.29 Å long), +0.05 Å for Mg–S (2.47 Å long) and −0.03 Å for Mg–Se (2.58 Å long).", "With a least direct gap of only 1.68 eV in r²SCAN, the Raman strengths are rough, and in our test a gap of 1.2 eV gave ZnO the wrong strongest line. They grow fast as a gap narrows, so any error in the gap shows in them, and a laser of 2.33 eV that is near the real gap, or above it, gives other strengths, by resonance.", "Polar modes are given at their transverse frequencies, with only the Raman area that is scattered within about 15 cm⁻¹ of those. Their longitudinal and oblique waves scatter at other frequencies, up to 514 cm⁻¹, and are left out of the lines, the total and the shares.", "A separate calculation of its harmonic spectrum, by frozen waves, found no imaginary mode at its own wavevectors."]}, "run_times": {"this_property": ["r²SCAN DFPT Γ-point phonons, permittivity and Born charges with their ground state (8 atoms, 96 k-points, further k-points of its own for the field's response): 3.7 min on 4 vCPUs (Intel Xeon Platinum 8175M).", "r²SCAN DFPT Raman tensors and χ⁽²⁾ with their ground state (8 atoms, 4×4×4 k-mesh, 7×7×7 k-mesh for the density and further k-points of its own for the field's response): 5.0 min on 16 vCPUs (AMD EPYC).", "Together these used 95 vCPU-minutes."]}}